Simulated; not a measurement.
{"formula": "Zr2V3Rh", "space_group": "R-3m", "property": "plasma frequency and Fermi velocity", "method": {"name": "r²SCAN", "program": "The DFT code and BoltzTraP2 26.3.1", "known_error": "In our tests on 28 metals, its plasma frequencies missed the measured ones by 13% in the median and were mostly too high, most of all in the magnets Fe and FeSn, at 1.7 and 2.6 times the measured."}, "notes": ["BoltzTraP2 interpolated the bands from 580 irreducible k-points. The sums over the Fermi surface are at 300 K, without spin–orbit coupling. The plasma frequency is Drude's, unscreened. All electrons are taken to have one mean free path λ, which isn't calculated. Correlations that make electrons heavier are left out."], "values": {"plasma_frequency_eV": 2.95, "rms_fermi_velocity_1e5_m_per_s": 3.49, "resistivity_times_mean_free_path_1e-16_ohm_m2": 20.8, "lowest_plasma_frequency_eV": 2.82, "highest_plasma_frequency_eV": 3.2, "resistivity_times_mean_free_path_along_best_axis_1e-16_ohm_m2": 17.2, "resistivity_times_mean_free_path_along_worst_axis_1e-16_ohm_m2": 23.2}, "structure": {"cell": {"a": 5.177, "c": 12.784}, "sites": [["Zr", "6c", 0, 0, 0.3748], ["V", "9d", 0.5, 0, 0.5], ["Rh", "3a", 0, 0, 0]], "relaxed_in": "r²SCAN", "starting_structure": "a calculated one from the Alexandria database"}, "ground_state": {"method": "r²SCAN", "program": "dft", "energy_above_hull_meV_per_atom": 0, "magnetic_order": "none"}, "notes_on_the_results": {"notes": ["The plasma frequency is 2.82 eV in the ab plane and 3.20 along c, with a root mean square of 2.95. On their own k-mesh, these sums have 0.45 states per eV and atom at the Fermi level.", "The resistivity times λ is 23.2 × 10⁻¹⁶ Ω m² in the ab plane and 17.2 along c, with a harmonic mean of 20.8."]}, "run_times": {"this_property": ["r²SCAN single point with band energies, 4 runs (6 atoms, 432 k-points): from 13 s (bands at 85 k-points) to 23 s (bands at 320 k-points) on 4 vCPUs (AMD EPYC), summing to 72 s.", "r²SCAN single point with band energies (6 atoms, 432 k-points, bands at 580 k-points): 14 s on 16 vCPUs (AMD EPYC).", "BoltzTraP2, band interpolation and Boltzmann transport, 3 runs (6 atoms): from 4 s (6 bands, 85 irreducible k-points) to 5 s (7 bands, 580 irreducible k-points) on 4 vCPUs (Intel Xeon), summing to 14 s.", "Together these used 9.5 vCPU-minutes."]}}